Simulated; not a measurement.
{"formula": "Sr2YUS6", "space_group": "P2_1/c", "property": "band gap", "method": {"name": "HSE06, without phonons or spin–orbit coupling", "program": "dft", "known_error": "We have no test on such magnets, and in our tests on four magnetic dioxides of actinides HSE06 missed the measured gap by 0.3 eV on average."}, "notes": ["Whether the gap is direct is judged in the zone of the magnetic cell, which is twice as large as the crystal's primitive cell and folds its bands.", "Spin–orbit coupling, which is left out, splits a partly filled f shell, and may change this gap markedly.", "The remaining notes are on the crystal's structure and ground state.", "A partly filled 5f shell has several states in r²SCAN, and a calculation can end in one that is up to 0.1 eV per atom above the lowest, with another gap and another ranking of the magnetic orders.", "The ground state's moments on uranium are the spins alone, without the orbital moments that spin–orbit coupling brings. The real moments on uranium, and their order, may be quite different, or they may vanish.", "r²SCAN puts the filled 5f levels of uranium too high and the empty ones too low, so the real gap may be much wider than r²SCAN's.", "r²SCAN+rVV10 can choose the wrong magnetic order, or give one to a crystal that really has none."], "caution": "The crystal's structure or ground state is in some doubt; see the notes after the results.", "values": {"band_gap_eV": 2.65, "gap_type": "direct", "least_direct_gap_eV": 2.65, "band_gap_with_spin_orbit_eV": null}, "structure": {"cell": {"a": 6.884, "b": 7.395, "c": 12.166, "beta": 124.3}, "sites": [["Sr", "4e", 0.2218, 0.0821, 0.7493], ["Y", "2a", 0, 0, 0], ["U", "2d", 0.5, 0, 0.5], ["S", "4e", 0.1346, 0.1885, 0.442], ["S", "4e", 0.2577, 0.6988, 0.4394], ["S", "4e", 0.3704, 0.0357, 0.2547]], "relaxed_in": "r²SCAN+rVV10", "starting_structure": "a calculated one from the Alexandria database"}, "ground_state": {"method": "r²SCAN+rVV10", "program": "dft", "energy_above_hull_meV_per_atom": 0, "band_gap_eV": 1.41, "band_gap_with_spin_orbit_eV": 1.19, "magnetic_order": "antiferromagnetic"}, "notes_on_the_results": {"notes": ["HSE06 with spin–orbit coupling isn't set up here for magnets. The change that the coupling makes in r²SCAN+rVV10 would leave a gap of 2.43 eV, but what it does to this partly filled shell there needn't hold in HSE06.", "The remaining notes are on the crystal's structure and ground state.", "The ground state's band edges weren't searched for again with spin–orbit coupling, so its gap with that may be too wide."]}, "run_times": {"this_property": ["HSE06 single point with band energies, 2 runs (40 atoms, 9 k-points, bands at 8 k-points, spin-polarised): 19 to 27 min each on 32 vCPUs (AMD EPYC).", "PBEsol+U single point, 2 runs (40 atoms, 4 k-points, spin-polarised): 72 s to 1.8 min each on 4 vCPUs (Intel Xeon).", "PBEsol+U search for the lowest filling of the orbitals (40 atoms, 4 k-points, spin-polarised, light settings): 86 s on 4 vCPUs (Intel Xeon).", "Together these used 25 vCPU-hours."]}}